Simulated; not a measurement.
{"series": "Binding of C₃H₃NS, to give M(II) with 1 × thiazole, at a net charge of +2", "what_changes": "the element M", "about": "These values are gathered from the members' own records, and the series may have further members that aren't given here. A pair of members is compared in the methods that have both. The methods disagree on it if two put it in opposite orders, each by more than any stated margin, and it's otherwise too close to tell if one is within that margin. Signs are counted likewise. A percentage is null where the mean size is within the margin. Agreement between methods doesn't show that they're right.", "quantities": [{"quantity": "log₁₀ K of binding, with 12 outer waters", "methods_and_checks": ["Single points in def2-TZVPD and SMD water, with any CCSD(T) in a local approximation (DLPNO) and near its basis limit, on B3LYP-D4's structures and vibrations of the lowest forms that a learned potential proposed, at 25 °C. Any CCSD(T) has ωB97M-V's outer waters. All methods share their arrangements, which scatter by about 6 kJ/mol a solute, so small differences between members may be chance. Against 553 binding constants that were measured, or follow from measured constants, ωB97M-V's values with 12 outer waters were 2.5 powers of ten off on average (50% of their mean size), with a mean error of +1.8. The other methods' average misses were: PBE0-D3(BJ) 3.3, r²SCAN-D4 2.9, CCSD(T) 2.5 (on 131). Between like-charged cases that differ only in the ion or the ligand, the 2741 changes were off by 67% of their measured mean size, and 92% of the 1754 of a power of ten or more had the right sign. Within one oxidation state, the 2708 changes were off by 67% of their measured mean size, and 92% of the 1736 of a power of ten or more had the right sign. The check of ωB97M-V, whose marks were 2 powers of ten, 50% and 85%, was missed."], "members": [{"member": "Co", "note": "[Co(H₂O)₆]²⁺ + C₃H₃NS ⇌ [Co(C₃H₃NS)(H₂O)₅]²⁺ + H₂O.", "ωB97M-V": 5.0, "PBE0-D3(BJ)": 5.0, "r²SCAN-D4": 4.6}, {"member": "Ni", "note": "[Ni(H₂O)₆]²⁺ + C₃H₃NS ⇌ [Ni(C₃H₃NS)(H₂O)₅]²⁺ + H₂O.", "ωB97M-V": 5.8, "PBE0-D3(BJ)": 6.0, "r²SCAN-D4": 5.4}, {"member": "Cu", "note": "[Cu(H₂O)₆]²⁺ + C₃H₃NS ⇌ [Cu(C₃H₃NS)(H₂O)₅]²⁺ + H₂O.", "ωB97M-V": 4.0, "PBE0-D3(BJ)": 3.4, "r²SCAN-D4": 3.5}, {"member": "Zn", "note": "[Zn(H₂O)₆]²⁺ + C₃H₃NS ⇌ [Zn(C₃H₃NS)(H₂O)₅]²⁺ + H₂O.", "ωB97M-V": 4.0, "PBE0-D3(BJ)": 3.8, "r²SCAN-D4": 3.1, "CCSD(T)": 3.8}], "agreement": {"margin": 0.5, "all methods": {"on_each_member's_sign": {"agree": 4, "disagree": 0}, "on_each_pair's_order": {"agree": 5, "disagree": 0, "too_close_to_tell": 1}}, "PBE0-D3(BJ) against ωB97M-V": {"on_each_member's_sign": {"agree": 4, "disagree": 0}, "on_each_pair's_order": {"agree": 5, "disagree": 0, "too_close_to_tell": 1}, "mean_difference": -0.15, "mean_absolute_difference_as_percent_of_the_mean_size": 5.3, "mean_absolute_difference_in_changes_between_members_as_percent_of_their_mean_size": 40.6}, "r²SCAN-D4 against ωB97M-V": {"on_each_member's_sign": {"agree": 4, "disagree": 0}, "on_each_pair's_order": {"agree": 5, "disagree": 0, "too_close_to_tell": 1}, "mean_difference": -0.55, "mean_absolute_difference_as_percent_of_the_mean_size": 11.7, "mean_absolute_difference_in_changes_between_members_as_percent_of_their_mean_size": 25.0}}}, {"quantity": "log₁₀ K of binding, with no outer waters", "methods_and_checks": ["Single points in def2-TZVPD and SMD water, with any CCSD(T) in a local approximation (DLPNO) and near its basis limit, on B3LYP-D4's structures and vibrations of the lowest forms that a learned potential proposed, at 25 °C. Each species' form was chosen by ωB97M-V, allowing for outer waters, and so needn't be its lowest without them, or in another method. Against 553 binding constants that were measured, or follow from measured constants, ωB97M-V's values with no outer waters were 9.3 powers of ten off on average (185% of their mean size), with a mean error of +9.3. The other methods' average misses were: PBE0-D3(BJ) 10.0, r²SCAN-D4 10.1, LC-ωPBE-D3(BJ) 10.4, CCSD(T) 9.1 (on 188). Between like-charged cases that differ only in the ion or the ligand, the 2741 changes were off by 121% of their measured mean size, and 93% of the 1754 of a power of ten or more had the right sign. Within one oxidation state, the 2708 changes were off by 120% of their measured mean size, and 93% of the 1736 of a power of ten or more had the right sign. The check of ωB97M-V, whose marks were 2 powers of ten, 50% and 85%, was missed."], "members": [{"member": "Co", "note": "[Co(H₂O)₆]²⁺ + C₃H₃NS ⇌ [Co(C₃H₃NS)(H₂O)₅]²⁺ + H₂O.", "ωB97M-V": 1.2, "PBE0-D3(BJ)": 1.6, "r²SCAN-D4": 1.1, "LC-ωPBE-D3(BJ)": 2.5}, {"member": "Ni", "note": "[Ni(H₂O)₆]²⁺ + C₃H₃NS ⇌ [Ni(C₃H₃NS)(H₂O)₅]²⁺ + H₂O.", "ωB97M-V": 2.6, "PBE0-D3(BJ)": 3.0, "r²SCAN-D4": 2.6, "LC-ωPBE-D3(BJ)": 4.1}, {"member": "Cu", "note": "[Cu(H₂O)₆]²⁺ + C₃H₃NS ⇌ [Cu(C₃H₃NS)(H₂O)₅]²⁺ + H₂O.", "ωB97M-V": 2.8, "PBE0-D3(BJ)": 3.3, "r²SCAN-D4": 3.0, "LC-ωPBE-D3(BJ)": 4.5}, {"member": "Zn", "note": "[Zn(H₂O)₆]²⁺ + C₃H₃NS ⇌ [Zn(C₃H₃NS)(H₂O)₅]²⁺ + H₂O.", "ωB97M-V": 0.9, "PBE0-D3(BJ)": 1.2, "r²SCAN-D4": 0.5, "LC-ωPBE-D3(BJ)": 2.1, "CCSD(T)": 0.8}], "agreement": {"margin": 0.5, "all methods": {"on_each_member's_sign": {"agree": 3, "disagree": 0, "too_close_to_tell": 1}, "on_each_pair's_order": {"agree": 4, "disagree": 0, "too_close_to_tell": 2}}, "PBE0-D3(BJ) against ωB97M-V": {"on_each_member's_sign": {"agree": 4, "disagree": 0}, "on_each_pair's_order": {"agree": 4, "disagree": 0, "too_close_to_tell": 2}, "mean_difference": 0.4, "mean_absolute_difference_as_percent_of_the_mean_size": 21.3, "mean_absolute_difference_in_changes_between_members_as_percent_of_their_mean_size": 8.5}, "r²SCAN-D4 against ωB97M-V": {"on_each_member's_sign": {"agree": 3, "disagree": 0, "too_close_to_tell": 1}, "on_each_pair's_order": {"agree": 4, "disagree": 0, "too_close_to_tell": 2}, "mean_difference": -0.075, "mean_absolute_difference_as_percent_of_the_mean_size": 9.3, "mean_absolute_difference_in_changes_between_members_as_percent_of_their_mean_size": 26.8}, "LC-ωPBE-D3(BJ) against ωB97M-V": {"on_each_member's_sign": {"agree": 4, "disagree": 0}, "on_each_pair's_order": {"agree": 4, "disagree": 0, "too_close_to_tell": 2}, "mean_difference": 1.43, "mean_absolute_difference_as_percent_of_the_mean_size": 76.0, "mean_absolute_difference_in_changes_between_members_as_percent_of_their_mean_size": 23.9}}}, {"quantity": "the product's shortest bond from the centre to that ligand, in Å", "methods_and_checks": ["B3LYP-D4 in C-PCM water, with no outer waters. Each species' form was chosen by ωB97M-V, allowing for outer waters, and so needn't be its lowest without them, or in another method."], "members": [{"member": "Co", "note": "In [Co(C₃H₃NS)(H₂O)₅]²⁺.", "B3LYP-D4": 2.1}, {"member": "Ni", "note": "In [Ni(C₃H₃NS)(H₂O)₅]²⁺.", "B3LYP-D4": 2.059}, {"member": "Cu", "note": "In [Cu(C₃H₃NS)(H₂O)₅]²⁺.", "B3LYP-D4": 1.982}, {"member": "Zn", "note": "In [Zn(C₃H₃NS)(H₂O)₅]²⁺.", "B3LYP-D4": 2.087}]}]}